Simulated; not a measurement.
{"formula": "Mg5Zn3", "space_group": "P6_3/mcm", "property": "relaxed structure and formation energy", "method": {"name": "r²SCAN", "program": "dft", "known_error": "On alloys and other crystals with few anions or none in our tests, it missed measured formation enthalpies by 0.05 eV per atom and volumes by 1.5% on average. Its competing phases and elements may have used any of our builds. Put on one zero, their energies agreed within 0.13 meV per atom in nine of ten, but about one magnetic run in fifty ended in another state."}, "notes": ["A learned potential took the relaxation's first steps, and DFT finished it. No distortion of lower symmetry was looked for, except any that an order of spins or orbitals brings, so the crystal may be unstable against one.", "The hull is built from a list of measured and predicted phases of these elements, in the same method. Most of those were relaxed by a learned potential and then loosely by DFT, which in a few left the potential's cell as it was.", "The states at the Fermi level are averaged over about 0.1 eV.", "A label such as Mg1 counts that element's sites, in the structure's order.", "The formation energy is relative to hcp Mg and hcp Zn."], "caution": "Some of these results are doubtful; see the notes after them.", "structure": {"cell": {"a": 7.926, "c": 5.634}, "sites": [["Mg", "4d", "1/3", "2/3", 0], ["Mg", "6g", 0.2469, 0, 0.25], ["Zn", "6g", 0.6017, 0, 0.25]], "relaxed_in": "r²SCAN", "before_relaxation": {"source": "a calculated one, made by putting other elements into a structure from the Materials Project or the Crystallography Open Database and relaxing it with the learned potential PET-OMat", "space_group": "P6_3/mcm", "cell": {"a": 8.004, "c": 5.711}, "sites": [["Mg", "4d", "1/3", "2/3", 0], ["Mg", "6g", 0.2469, 0, 0.25], ["Zn", "6g", 0.6038, 0, 0.25]]}}, "values": {"formation_energy_eV_per_atom": -0.062, "energy_above_hull_meV_per_atom": 31, "cohesive_energy_eV_per_atom": 1.68, "band_gap_eV": 0.0, "states_at_fermi_level_per_eV_per_atom": 0.25, "unenhanced_sommerfeld_coefficient_mJ_per_K2_per_mol_of_atoms": 0.58, "density_g_per_cm3": 3.44, "volume_Å3_per_atom": 19.16, "magnetic_order": "none", "dimensions_of_bonding": 3, "is_polar": false, "nearest_neighbours_Å": {"Mg–Zn": 2.76}, "neighbours": {"Mg1": "6 Zn at 2.81 Å and 8 Mg (2 at 2.82 and 6 at 3.35 Å)", "Mg2": "5 Zn (2 at 2.76, 1 at 2.81 and 2 at 3.06 Å) and 10 Mg (4 at 3.35, 2 at 3.39 and 4 at 3.43 Å)", "Zn": "9 Mg (2 at 2.76, 5 at 2.81 and 2 at 3.06 Å) and 2 Zn at 3.25 Å"}, "lowest_mixture_of_other_formulas": [{"formula": "MgZn2", "space_group": "P6_3/mmc", "share_of_atoms": 0.562, "formation_energy_eV_per_atom": -0.165, "structure_is_from": "the Materials Project"}, {"formula": "Mg", "share_of_atoms": 0.438}], "energy_above_that_mixture_meV_per_atom": 31}, "notes_on_the_results": {"notes": ["Learned potentials relaxed some other structures of this formula and put them higher, and DFT didn't calculate them, so one may still be lower. The nearest is in space group I4/mcm, and is estimated to lie about 10 meV per atom higher.", "The relaxed crystal is itself among the listed phases, one built by analogy with a form of Mg₅Hg₃.", "No lower state came from starting with parallel spins."]}, "run_times": {"relaxation_and_ground_state": ["The learned potential PET-MAD, first guess at the structure, which DFT may not use (16 atoms): 20 s on 4 vCPUs (Intel Xeon).", "r²SCAN single point, 5 runs (16 atoms): from 11 s (175 k-points, light settings) to 26 s (175 k-points, spin-polarised, light settings) on 4 vCPUs (AMD EPYC), summing to 1.8 min.", "r²SCAN relaxation, 2 runs (16 atoms): 10 s (175 k-points, 5 steps) and 12 s (441 k-points, 4 steps) on 16 vCPUs (AMD EPYC).", "r²SCAN single point with band energies (16 atoms, 175 k-points, bands at 96 k-points): 13 s on 16 vCPUs (AMD EPYC).", "Together these used 18 vCPU-minutes."]}}